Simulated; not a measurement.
{"series": "The superlattice intrinsic stacking fault on (1 1 1), with a shift of 1/6[1 1 -2] in L1₀ crystals", "what_changes": "the crystal", "about": "These values are gathered from the members' own records, and the series may have further members that aren't given here. A pair of members is compared in the methods that have both. The methods disagree on it if two put it in opposite orders, each by more than any stated margin, and it's otherwise too close to tell if one is within that margin. Signs are counted likewise. A percentage is null where the mean size is within the margin. Agreement between methods doesn't show that they're right.", "quantities": [{"quantity": "the fault's energy, in mJ/m²", "methods_and_checks": [{"for": ["TiAl"], "about": "r²SCAN relaxed a member in our DFT code, with plane waves and PAW, and any other functional is a single point on that structure, scaled to its own volume but for HSE06 and TASK. This method missed its check against measurements. On 15 faults in eight ordered metals the median error was 41% (57 mJ/m²), 13 were too high, seven of them twofold or more, and only 52 of 75 pairs were in the right order."}, {"for": ["FeNi", "FePd", "FePt", "CoPt"], "about": "This method missed its check against measurements. On 15 faults in eight ordered metals the median error was 41% (57 mJ/m²), 13 were too high, seven of them twofold or more, and only 52 of 75 pairs were in the right order."}], "members": [{"member": "TiAl", "note": "For 1 of the structures r²SCAN's search found a state with moments on most atoms of an element, of up to 0.6 μB, and up to 1.8 meV an atom lower. The host isn't a magnet, so that was taken as the functional's error, and the state without spin is given.", "r2SCAN": 197.0, "PBEsol": 164.0, "RPBE": 171.0, "LDA": 165.0, "r2SCAN in VASP": 197.0}, {"member": "FeNi"}, {"member": "FePd"}, {"member": "FePt"}, {"member": "CoPt"}]}]}